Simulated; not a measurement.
{"formula": "LaYPt10", "space_group": "Pmmm", "property": "plasma frequency and Fermi velocity", "method": {"name": "r²SCAN", "program": "The DFT code and BoltzTraP2 26.3.1", "known_error": "In our tests on 28 metals, its plasma frequencies missed the measured ones by 13% in the median and were mostly too high, most of all in the magnets Fe and FeSn, at 1.7 and 2.6 times the measured."}, "notes": ["BoltzTraP2 interpolated the bands from 7728 irreducible k-points. The sums over the Fermi surface are at 300 K, without spin–orbit coupling. The plasma frequency is Drude's, unscreened. All electrons are taken to have one mean free path λ, which isn't calculated. Correlations that make electrons heavier are left out."], "structure": {"cell": {"a": 4.419, "b": 5.362, "c": 9.296}, "sites": [["La", "1a", 0, 0, 0], ["Y", "1g", 0, 0.5, 0.5], ["Pt", "1d", 0.5, 0, 0.5], ["Pt", "1f", 0.5, 0.5, 0], ["Pt", "2q", 0, 0, 0.3374], ["Pt", "2r", 0, 0.5, 0.1715], ["Pt", "4v", 0.5, 0.2512, 0.253]], "relaxed_in": "r²SCAN", "starting_structure": "a calculated one from the Alexandria database"}, "values": {"plasma_frequency_eV": 4.82, "rms_fermi_velocity_1e5_m_per_s": 5.01, "resistivity_times_mean_free_path_1e-16_ohm_m2": 11.1, "lowest_plasma_frequency_eV": 4.16, "highest_plasma_frequency_eV": 5.9, "resistivity_times_mean_free_path_along_best_axis_1e-16_ohm_m2": 7.49, "resistivity_times_mean_free_path_along_worst_axis_1e-16_ohm_m2": 14.7}, "ground_state": {"method": "r²SCAN", "program": "dft", "energy_above_hull_meV_per_atom": 1, "magnetic_order": "none"}, "notes_on_the_results": {"notes": ["The plasma frequency is 5.90 eV along a, 4.19 along b and 4.16 along c, with a root mean square of 4.82. On their own k-mesh, these sums have 0.65 states per eV and atom at the Fermi level.", "The resistivity times λ is 7.49 × 10⁻¹⁶ Ω m² along a, 14.7 along b and 14.7 along c, with a harmonic mean of 11.1."]}, "run_times": {"this_property": ["r²SCAN single point with band energies, 23 runs (12 atoms, 210 k-points): from 16 s (bands at 320 k-points) to 49 s (bands at 859 k-points) on 16 vCPUs, summing to 13 min.", "BoltzTraP2, band interpolation and Boltzmann transport, 5 runs (12 atoms, 7 bands): from 4 s (72 irreducible k-points) to 47 s (2,820 irreducible k-points) on 4 vCPUs (AMD EPYC), summing to 71 s.", "BoltzTraP2, band interpolation and Boltzmann transport (12 atoms, 7 bands, 7,728 irreducible k-points): 4.3 min on 32 vCPUs (Intel Xeon).", "Together these used 5.8 vCPU-hours."]}}